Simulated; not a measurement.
{"formula": "Mg2SeS", "space_group": "R-3m", "property": "point defect", "of": {"defect": "Mg vacancy"}, "method": {"name": "HSE06 supercell at one k-point, with the atoms held where r²SCAN left them after a search in PBEsol, and corrected for its size", "program": "VASP 6.6.1, with our DFT code for the band gap and the permittivities, and pydefect 0.10.1 for the correction", "known_error": "This sort of defect wasn't checked systematically, but donors' levels deeper than 0.1 eV were 0.3 eV from measured ones on average, and anion vacancies' 0.5 eV; it binds localised holes less deeply than our study in r²SCAN, by up to 2 eV in the widest gaps."}, "notes": ["Charges from +2 to −2 were calculated, in a supercell of 48 atoms whose images lie 10.0 Å apart. There, at one mean-value k-point, away from Γ, VASP relaxed 25 defect structures with PBEsol, and then, with r²SCAN, the best at each charge that the defect held. A relaxation stops, often at its first step in the second functional, once it is predicted to gain under 4 meV more in the first or 8 meV in the second, and that gain is counted. One that runs out of steps may have up to 50 meV left. The size correction (after Kumagai and Oba) uses a static permittivity of 15.9 to 16.1 by axis.", "At a charge of 0 or above, the vacancy's holes can bond the anions around it in many ways. So further starting structures brought those anions together, or moved one towards the empty site. The most promising new structures, if any, were also relaxed in r²SCAN, and count where it finds them clearly lower. A still lower one isn't ruled out.", "The remaining notes are on the crystal's structure and ground state.", "The gap in r²SCAN is typically 20 to 30% too narrow, by our tests."], "caution": "Some of these results are doubtful; see the notes after them.", "structure": {"cell": {"a": 3.775, "c": 18.497}, "sites": [["Mg", "6c", 0, 0, 0.2469], ["Se", "3a", 0, 0, 0], ["S", "3b", 0, 0, 0.5]], "relaxed_in": "r²SCAN", "starting_structure": "a calculated one from the Alexandria database"}, "values": {"host_band_gap_eV": 2.89, "stable_charges": null, "transition_levels": [{"charges": "+2/-2", "above_valence_band_eV": null, "below_conduction_band_eV": null}]}, "ground_state": {"method": "r²SCAN", "program": "our DFT code", "energy_above_hull_meV_per_atom": 19, "magnetic_order": "none"}, "notes_on_the_results": {"notes": ["VASP then ran HSE06 on three of the defect's structures and on the perfect cell, with the atoms held. Those are the states that were stable in r²SCAN or might become so, and the hybrid hasn't tested any other charge. The valence-band top is the perfect cell's highest level, moved by r²SCAN's step from its k-point to the true top, and the gap of 2.9 eV is HSE06's by our DFT code.", "As the Fermi level rises through the gap, the defect's charge seems to go from +2 to −2. (+2/−2) isn't settled: at a charge of 0, a further hole may well be held like the one before it, but this method can't show by how much. The charge of +2 may not be stable at all, since the state at a charge of −1 may lie lower.", "Counting from the valence-band top, the study from r²SCAN's energies, in the same gap, has (+2/−1) unsettled at 0.38 eV; (−1/−2) at 0.72 eV. That study's energy at a charge of −1 isn't plain r²SCAN's, whose self-interaction tends to spread a carrier. The trapped hole's energy is taken from its orbital, as calculated in the same structure without that carrier. Not all of that study's levels are settled.", "At a charge of −2, its 3 nearest S (at first 2.64 Å away) move about 0.1 Å outwards, and its 3 nearest Se (at first 2.70 Å away) move about 0.05 Å outwards. At a charge of +2, one Se atom nearby moves 2.2 Å, into the empty site, and then has 2 Se at 2.47 Å and 2 S at 2.87 Å.", "With self-interaction taken out, the study in r²SCAN traps a hole 0.72 eV from the valence-band top, at a charge of −1. Methods can differ by half an eV or more on such a carrier, even on one structure.", "These further numbers aren't settled. A state at a charge of −1 isn't counted, since a carrier is bound less than in r²SCAN with its self-interaction taken out. If it is counted, then by HSE06's own states, at +2, −1 and −2, the metastable (−1/−2) lies 0.41 eV above the valence-band top, and (+2/−2) lies 0.47 eV above the valence-band top. The energy of so spread a hole depends on the cell. At its one k-point, the perfect crystal's highest filled level lies 0.19 eV below the valence-band top, and the hole gains up to 0.14 eV by exchange with itself.", "At a charge of +2 it has in effect become Se on Mg's site beside a vacancy of Se. No barrier to that change was calculated, so a plain vacancy may persist, with other levels. Only the nearest neighbours are listed, so longer bonds may be left out.", "HSE06 often makes so wide a gap too narrow, by a few tenths of an eV or, in the widest, by over 2 eV, so levels may lie further from one edge or both than is given, and one just inside the true gap may be missed."]}, "run_times": {"this_property": ["Our DFT code, r²SCAN single point (4 atoms, 108 k-points): 4 s on 4 vCPUs (Intel Xeon).", "Our DFT code, HSE06 single point (4 atoms, 108 k-points): 10 s on 16 vCPUs (Intel Xeon).", "Our DFT code, r²SCAN single point with band energies (4 atoms, 256 k-points, bands at 4 k-points): 6 s on 4 vCPUs (Intel Xeon).", "Our DFT code, r²SCAN DFPT Γ-point phonons, permittivity and Born charges with their ground state (4 atoms, 108 k-points, further k-points of its own for the field's response): 18 s on 4 vCPUs (AMD EPYC).", "pydefect, finite-size charge corrections, 26 runs: 2 to 4 s each on 4 vCPUs (AMD EPYC), summing to 73 s.", "Its runs, timed or not, include those on the perfect crystal, and the semilocal search for the defect's structures."]}}